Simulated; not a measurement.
{"formula": "GaAlSn", "space_group": "P2_1/m", "property": "relaxed structure and formation energy", "method": {"name": "r²SCAN", "program": "dft", "known_error": "On alloys and other crystals with few anions or none in our tests, it missed measured formation enthalpies by 0.05 eV per atom and volumes by 1.5% on average. Its competing phases and elements may have used any of our builds. Put on one zero, their energies agreed within 0.13 meV per atom in nine of ten, but about one magnetic run in fifty ended in another state."}, "notes": ["The values with spin–orbit coupling rest on a further run, with no atom moved. All the others leave it out.", "The hull is built from a list of measured and predicted phases of these elements, in the same method. Most of those were relaxed by a learned potential and then loosely by DFT, which in a few left the potential's cell as it was.", "The states at the Fermi level are averaged over about 0.1 eV.", "The formation energy is relative to α-Ga, fcc Al and grey Sn.", "Our list of phases has no other structure of this formula, so none was compared.", "r²SCAN puts grey tin, the reference for Sn, about 0.1 eV per atom too far below white tin, the metal (against the real difference in Mehl et al., arXiv:2010.07168). So a metal's formation energy can be about 0.1 eV too high for each Sn atom, as our fit to measured intermetallics also finds, with a wide scatter. That changes its energy above the hull only where elemental Sn is a competing phase."], "caution": "Some of these results are doubtful; see the notes after them.", "structure": {"cell": {"a": 3.007, "b": 3.738, "c": 11.344, "beta": 97.42}, "sites": [["Ga", "2e", 0.2828, 0.25, 0.0702], ["Al", "2e", 0.1579, 0.25, 0.8111], ["Sn", "2e", -0.0539, 0.25, 0.3903]], "relaxed_in": "r²SCAN", "before_relaxation": {"source": "a calculated one from the Alexandria database", "space_group": "P2_1/m", "cell": {"a": 3.061, "b": 3.937, "c": 10.721, "beta": 91.39}, "sites": [["Ga", "2e", 0.205, 0.25, 0.0775], ["Al", "2e", 0.3006, 0.25, 0.8014], ["Sn", "2e", 0.018, 0.25, 0.3839]]}}, "values": {"formation_energy_eV_per_atom": 0.157, "energy_above_hull_meV_per_atom": 157, "cohesive_energy_eV_per_atom": 3.07, "band_gap_eV": 0.0, "states_at_fermi_level_per_eV_per_atom": 0.4, "unenhanced_sommerfeld_coefficient_mJ_per_K2_per_mol_of_atoms": 0.95, "density_g_per_cm3": 5.66, "volume_Å3_per_atom": 21.07, "magnetic_order": "none", "formation_energy_with_spin_orbit_eV_per_atom": 0.157, "band_gap_with_spin_orbit_eV": 0.0, "states_at_fermi_level_with_spin_orbit_per_eV_per_atom": 0.4, "dimensions_of_bonding": 3, "is_polar": false, "nearest_neighbours_Å": {"Ga–Al": 2.74, "Al–Sn": 2.94}, "neighbours": {"Ga": "5 Al (2 at 2.74, 2 at 2.75 and 1 at 2.91 Å) and 6 Ga (2 at 2.87, 2 at 2.88 and 2 at 3.01 Å)", "Al": "5 Ga (2 at 2.74, 2 at 2.75 and 1 at 2.91 Å), 2 Sn at 2.94 Å and 2 Al at 3.01 Å", "Sn": "2 Al at 2.94 Å and 4 Sn (2 at 3.01 and 2 at 3.10 Å)"}, "shortest_distances_of_other_pairs_Å": {"Ga–Sn": 3.89}, "lowest_mixture_of_other_formulas": [{"formula": "Al", "share_of_atoms": 0.333}, {"formula": "Ga", "share_of_atoms": 0.333}, {"formula": "Sn", "share_of_atoms": 0.333}], "energy_above_that_mixture_meV_per_atom": 157}, "notes_on_the_results": {"notes": ["DFT reaches this structure both by itself and after a learned potential has taken the relaxation's first steps. No distortion of lower symmetry was looked for, except any that an order of spins or orbitals brings, so the crystal may be unstable against one.", "The crystal's relaxation moved far from the starting structure.", "No lower state came from starting with parallel or opposed spins."]}, "run_times": {"relaxation_and_ground_state": ["The learned potential PET-MAD, first guess at the structure, which DFT may not use (6 atoms): 14 s on 4 vCPUs (AMD EPYC).", "r²SCAN single point, 9 runs (6 atoms): from 4 s (252 k-points, light settings) to 22 s (252 k-points, spin-polarised, light settings) on 4 vCPUs, summing to 96 s.", "r²SCAN single point, 4 runs (12 atoms, spin-polarised, light settings): from 8 s to 21 s (both of those: 144 k-points) on 16 vCPUs (Intel Xeon), summing to 58 s.", "r²SCAN relaxation, 5 runs (6 atoms): from 5 s (300 k-points, 5 steps) to 31 s (728 k-points, 14 steps) on 16 vCPUs, summing to 83 s.", "r²SCAN relaxation (6 atoms, 112 k-points, 8 steps): 17 s on 4 vCPUs (Intel Xeon).", "r²SCAN single point with band energies (6 atoms, 384 k-points, bands at 500 k-points): 23 s on 16 vCPUs (Intel Xeon).", "r²SCAN single point with density of states (6 atoms, 160 k-points, 1,280-point k-mesh for the density of states): 8 s on 16 vCPUs (Intel Xeon).", "r²SCAN+SOC single point with density of states (6 atoms, 160 k-points, 1,280-point k-mesh for the density of states): 13 s on 16 vCPUs (AMD EPYC).", "Together these used 58 vCPU-minutes."]}}